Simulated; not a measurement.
{"formula": "Ca2Zn5Ge3", "space_group": "P-4m2", "property": "Bader charges", "method": {"name": "r²SCAN, with Bader's analysis of the density", "program": "our DFT code", "known_error": "In our tests on over 100 crystals, our DFT code's and VASP's mean charges of an element differed by 0.01 e in the median, and by about 0.3 e at most, in perchlorates, where our DFT code's match a calculation with all the electrons."}, "notes": ["Sites are numbered by element in the order of the structure's list, and are given only where an element's atoms differ by 0.05 e or more.", "A Bader charge is not an oxidation state: in a salt it's usually smaller, and in an alloy it also counts how the atoms share the space.", "Our own script averages the atoms' charges, and gives any maximum of the density on a bond between two like atoms of a non-metal or metalloid to those atoms.", "Electrons between the atoms, as in an electride, count as an atom's unless the density has a maximum there."], "structure": {"cell": {"a": 4.238, "c": 10.743}, "sites": [["Ca", "2g", 0, 0.5, 0.2425], ["Zn", "1a", 0, 0, 0], ["Zn", "1b", 0.5, 0.5, 0], ["Zn", "1c", 0.5, 0.5, 0.5], ["Zn", "2g", 0, 0.5, 0.8704], ["Ge", "1d", 0, 0, 0.5], ["Ge", "2g", 0, 0.5, 0.6404]], "relaxed_in": "r²SCAN", "starting_structure": "a calculated one from the Alexandria database"}, "values": {"mean_charges_e": {"Ca": 1.42, "Zn": -0.22, "Ge": -0.57}, "charges_of_unlike_sites_e": {"Zn1": -0.24, "Zn2": -0.25, "Zn3": 0.15, "Zn4": -0.39, "Ge1": -0.2, "Ge2": -0.76}, "mean_basin_volumes_Å3": {"Ca": 14.7, "Zn": 18.8, "Ge": 23.3}}, "ground_state": {"method": "r²SCAN", "program": "our DFT code", "energy_above_hull_meV_per_atom": 135, "magnetic_order": "none"}, "notes_on_the_results": {"notes": ["The remaining notes are on the crystal's structure and ground state.", "Another structure of this formula, one from Alexandria in space group Ibam, lies 125 meV per atom below the crystal."]}, "run_times": {"this_property": ["Our DFT code, r²SCAN single point with Bader charges (10 atoms, 432 k-points): 69 s on 4 vCPUs (Intel Xeon)."]}}